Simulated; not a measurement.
{"formula": "Rb3Nb2AsSe11", "space_group": "Cc", "property": "the gap and the moments in a hybrid functional", "method": {"name": "a hybrid functional, starting from the crystal as relaxed in r²SCAN+rVV10", "program": "dft", "settings": {"hybrid": "r2SCANh"}, "run_in": "r²SCANh", "as_run": ["The DFT code calculated the crystal as relaxed in r²SCAN+rVV10, with no atom moved, in r²SCANh, which has 10% exact exchange at every range, with the rest of exchange and correlation from r²SCAN."], "in_general": "Bands and any moments are made self-consistent in the hybrid from the ground state's magnetic order, with atoms held and without spin–orbit coupling. The less a crystal screens, the more exact exchange it needs. In our tests against 125 nonmagnetic solids' measured gaps, HSE06 was mostly nearer where PBE0 gave under 5 eV, which averaged 0.5 too wide. PBE0 was nearer above. Beyond 6.5 eV both fell short. The DFT code gives the levels and the moments, and our own scripts find the band edges among them."}, "notes": ["The DFT code calculated the crystal as relaxed in r²SCAN+rVV10, with no atom moved, in r²SCANh, which has 10% exact exchange at every range, with the rest of exchange and correlation from r²SCAN."], "structure": {"cell": {"a": 15.099, "b": 13.216, "c": 10.045, "beta": 99.97}, "sites": [["Rb", "4a", 0, 0.0676, 0], ["Rb", "4a", 0.1114, 0.4211, 0.7562], ["Rb", "4a", 0.2482, 0.0783, 0.6703], ["Nb", "4a", 0.1993, 0.2283, 0.2735], ["Nb", "4a", 0.3822, 0.2957, 0.0871], ["As", "4a", 0.4641, 0.1577, 0.8219], ["Se", "4a", 0.0334, 0.168, 0.6738], ["Se", "4a", 0.0882, 0.3101, 0.0775], ["Se", "4a", 0.1176, 0.343, 0.4311], ["Se", "4a", 0.1298, 0.0792, 0.3315], ["Se", "4a", 0.2028, 0.2056, 0.0145], ["Se", "4a", 0.296, 0.4635, 0.0263], ["Se", "4a", 0.3052, 0.4059, 0.2493], ["Se", "4a", 0.3307, 0.2514, 0.4792], ["Se", "4a", 0.3679, 0.1613, 0.2927], ["Se", "4a", 0.3948, 0.3198, 0.8294], ["Se", "4a", 0.3943, 0.1, 0.0102]], "relaxed_in": "r²SCAN+rVV10", "starting_structure": "a measured one from the Crystallography Open Database"}, "values": {"band_gap_by_r²SCANh_in_eV": 1.97}, "notes_on_the_results": {"notes": ["Band gap (r²SCANh): 1.97 eV, indirect, from Γ to a point near k = (0.88, 0.06, −0.54). The least direct gap is 2.04 eV, at a point near k = (0.67, 0, 0.42). r²SCAN+rVV10's own gap is 1.43 eV, and its least direct gap is 1.50 eV. Here k is in the reciprocal axes of the conventional cell."]}, "run_times": {"this_calculation": ["r²SCANh single point with band energies (34 atoms, 8 k-points, bands at 5 k-points): 1.9 min on 32 vCPUs (AMD EPYC)."]}}